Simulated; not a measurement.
{"formula": "MnRh2Pt8", "space_group": "C2/m", "property": "relaxed structure and formation energy", "method": {"name": "r²SCAN", "program": "dft", "known_error": "On magnetic metals in our tests, it missed measured formation enthalpies by 0.08 eV per atom and volumes by 2% on average."}, "notes": ["A learned potential took the relaxation's first steps, and DFT finished it. No distortion of lower symmetry was looked for, except any that an order of spins or orbitals brings, so the crystal may be unstable against one.", "The values with spin–orbit coupling rest on a further run, with no atom moved and the spins started along c. All the others leave it out.", "The hull is built from a list of measured and predicted phases of these elements, in the same method. Most of those were relaxed by a learned potential and then loosely by DFT, which in a few left the potential's cell as it was.", "In our tests the cohesive energies of 22 transition metals missed by 0.4 eV per atom on average, and a compound carries its elements' errors in proportion.", "The states at the Fermi level are averaged over about 0.1 eV.", "A label such as Pt1 counts that element's sites, in the structure's order.", "The formation energy is relative to antiferromagnetic δ-Mn (lower in r²SCAN than its usual form), fcc Rh and fcc Pt.", "Our list of phases has no other structure of this formula, so none was compared.", "r²SCAN can give a metal moments that are too large, or that the real one lacks, and can choose the wrong order."], "values": {"formation_energy_eV_per_atom": -0.188, "energy_above_hull_meV_per_atom": 24, "cohesive_energy_eV_per_atom": 5.6, "band_gap_eV": 0.0, "states_at_fermi_level_per_eV_per_atom": 1.29, "unenhanced_sommerfeld_coefficient_mJ_per_K2_per_mol_of_atoms": 3.05, "density_g_per_cm3": 18.45, "volume_Å3_per_atom": 14.9, "magnetic_order": "antiferromagnetic", "kind_of_order_is_decided_in_this_method": true, "net_moment_μB_per_formula_unit": 0.0, "formation_energy_with_spin_orbit_eV_per_atom": -0.182, "band_gap_with_spin_orbit_eV": 0.0, "states_at_fermi_level_with_spin_orbit_per_eV_per_atom": 1.29, "dimensions_of_bonding": 3, "is_polar": false, "nearest_neighbours_Å": {"Pt–Pt": 2.71, "Rh–Pt": 2.72, "Mn–Pt": 2.73}, "neighbours": {"Mn": "12 Pt (2 at 2.73, 2 at 2.74 and 8 at 2.76 Å) [cuboctahedron]", "Rh": "10 Pt at 2.72 to 2.80 Å and 2 Rh at 2.76 Å [cuboctahedron]", "Pt1": "8 Pt at 2.71 to 2.86 Å, 3 Rh (2 at 2.72 and 1 at 2.75 Å) and 1 Mn at 2.73 Å [cuboctahedron]", "Pt2": "1 Mn at 2.74 Å, 8 Pt at 2.75 to 2.84 Å and 3 Rh (1 at 2.77 and 2 at 2.79 Å) [cuboctahedron]", "Pt3": "7 Pt at 2.71 to 2.79 Å, 3 Rh (1 at 2.72 and 2 at 2.80 Å) and 2 Mn at 2.76 Å [cuboctahedron]", "Pt4": "1 Rh at 2.73 Å, 9 Pt at 2.76 to 2.81 Å and 2 Mn at 2.76 Å [cuboctahedron]"}, "shortest_distances_of_other_pairs_Å": {"Mn–Mn": 3.9, "Mn–Rh": 3.95}, "lowest_mixture_of_other_formulas": [{"formula": "MnRhPt6", "space_group": "Fm-3m", "share_of_atoms": 0.727, "formation_energy_eV_per_atom": -0.28, "structure_is_by_analogy": true}, {"formula": "RhPt2", "space_group": "Immm", "share_of_atoms": 0.273, "formation_energy_eV_per_atom": -0.028, "structure_is_from": "Alexandria"}], "energy_above_that_mixture_meV_per_atom": 24}, "structure": {"cell": {"a": 14.073, "b": 3.902, "c": 6.195, "beta": 105.46}, "sites": [["Mn", "2a", 0, 0, 0], ["Rh", "4i", 0.2763, 0, 0.3688], ["Pt", "4i", 0.0928, 0, 0.4465], ["Pt", "4i", 0.1815, 0, 0.9147], ["Pt", "4i", 0.364, 0, 0.8167], ["Pt", "4i", 0.4541, 0, 0.2717]], "relaxed_in": "r²SCAN", "before_relaxation": {"source": "a calculated one from the Alexandria database", "space_group": "C2/m", "cell": {"a": 14.156, "b": 3.937, "c": 6.234, "beta": 105.54}, "sites": [["Mn", "2a", 0, 0, 0], ["Rh", "4i", 0.2759, 0, 0.3688], ["Pt", "4i", 0.0922, 0, 0.4457], ["Pt", "4i", 0.1811, 0, 0.9134], ["Pt", "4i", 0.3647, 0, 0.8186], ["Pt", "4i", 0.4544, 0, 0.2708]]}}, "run_times": {"relaxation_and_ground_state": ["The learned potential PET-OMat, first guess at the structure, which DFT may not use (11 atoms): 9 s on 4 vCPUs (AMD EPYC).", "r²SCAN single point (11 atoms, 72 k-points, spin-polarised): 40 s on 4 vCPUs (AMD EPYC).", "r²SCAN single point, 12 runs (spin-polarised): from 42 s (11 atoms, 288 k-points, light settings) to 3.8 min (22 atoms, 144 k-points, light settings) on 16 vCPUs, summing to 23 min.", "r²SCAN relaxation, 2 runs (spin-polarised): 3.8 min (11 atoms, 240 k-points, 6 steps) and 4.5 min (22 atoms, 120 k-points, 4 steps) on 16 vCPUs (AMD EPYC).", "r²SCAN single point with band energies (22 atoms, 300 k-points, bands at 232 k-points, spin-polarised): 4.8 min on 16 vCPUs (AMD EPYC).", "r²SCAN single point with density of states (22 atoms, 81 k-points, 648-point k-mesh for the density of states, spin-polarised): 2.4 min on 16 vCPUs (AMD EPYC).", "r²SCAN+SOC single point with density of states (22 atoms, 81 k-points, 648-point k-mesh for the density of states): 49 min on 16 vCPUs (AMD EPYC).", "Together these used 24 vCPU-hours."]}}